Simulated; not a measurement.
{"material": "amorphous Hf₀.₅Si₀.₅O₁.₄₅N₀.₃₆ on 4H-SiC", "family": "amorphous insulators on GaN and silicon carbide", "design": {"channel": "4H-SiC", "host": "Si", "guest": "Hf", "share": 0.5, "nitrogen": 0.2}, "what": "one cell of amorphous Hf₀.₅Si₀.₅O₁.₄₅N₀.₃₆", "formula": "Hf19N14O55Si19", "method": "Quenched from the melt with the learned potential PET-MAD, which also gave the vibrations, and relaxed with its cell in r²SCAN (our DFT code). The gap with vibrations is from one snapshot, so its difference from the gap at rest is noisy. A gap is at Γ. It passes over one filled level for every 20 anions, and up to as many empty ones that are spread over fewer than ten atoms. The optical permittivity is from r²SCAN in VASP.", "check_against_measurements": {"summary": "Barriers for holes were compared with 18 photoemission values from three groups, mostly of simple oxides on GaN. A change of insulator within one group's values was 0.63 eV off, against 1.03 eV for predicting no change, but among the metal oxides alone it was hardly better than predicting no change. Barriers for electrons failed the same check (1.6 eV off, no better than no change), and oxynitrides, the interface's own dipole and the other properties are unchecked.", "properties": {"barrier for holes": {"bar": "missed, with an error in a change of 0.63 eV, where 0.5 was allowed and predicting no change gives 1.03", "least_change_taken_as_resolved": "0.65 eV"}}, "failed": {"barrier for electrons": "an error in a change of 1.63 eV, against a bar of 0.50 and 1.60 for predicting no change"}}, "known_limit": "Against 12 measured cases on GaN and SiC, ten of this method's conduction edges were within about 0.8 eV, as often high as low. MgO's was about 3 eV too low, and that of an oxide of Al and Ti 1.5 eV too high. So a change in the barrier for electrons between insulators was no better than predicting none.", "caveats": ["By our own rule, a cell is partly crystallised if its cations' strongest Bragg peak is over half a perfect crystal's. Glassy ones have 0.15 to 0.4 of it, and some lie between.", "The hybrid's gaps of these glasses can miss those of real films by about 2 eV either way. Silica's is 9.9 eV against a measured 8.9 (Afanas'ev and Stesmans, 2000), and MgO's barriers on GaN are 2.3 eV for holes and 0.1 for electrons, against a measured 1.2 and 2.8 (Supardan and colleagues, 2019)."], "quench_ps": 13.8, "partly_crystallised": false, "density_g_cm3": 5.528, "optical_permittivity_zz": 3.42, "gap_ev": {"r2scan": 4.15, "hse06": 4.806, "dielectric_dependent_pbe0": 5.951, "dielectric_dependent_pbe0_with_vibrations": 5.629}, "cations": {"Hf": {"anions_around": 5.684, "median_bond_angstrom": 2.1}, "Si": {"anions_around": 4.0, "median_bond_angstrom": 1.648}}, "largest_force_left_ev_angstrom": 0.022, "structure_from_learned_potential": {"lattice_angstrom": [[11.444, 0.0, 0.0], [0.0, 11.444, 0.0], [0.0, 0.0, 11.444]], "sites_fractional": [["Si", 0.7156, 0.5792, 0.7678], ["Si", 0.2639, 0.0874, 0.4638], ["Hf", 0.6328, 0.801, 0.4194], ["O", 0.4799, 0.1287, 0.9471], ["O", 0.0526, 0.1853, 0.7379], ["Si", 0.2123, 0.6988, 0.5367], ["O", 0.7293, 0.0977, 0.8686], ["Hf", 0.8241, 0.3123, 0.2432], ["N", 0.3551, 0.9695, 0.4646], ["O", 0.8326, 0.2911, 0.6649], ["O", 0.8756, 0.7726, 0.9851], ["Si", 0.8019, 0.1992, 0.5613], ["O", 0.7145, 0.8355, 0.2617], ["Si", 0.7812, 0.5693, 0.3698], ["N", 0.7762, 0.8326, 0.5383], ["O", 0.1657, 0.1008, 0.3611], ["O", 0.5247, 0.0286, 0.1465], ["O", 0.6413, 0.6952, 0.8089], ["O", 0.1886, 0.7345, 0.0935], ["Hf", 0.5219, 0.5702, 0.5235], ["O", 0.6257, 0.8988, 0.9184], ["Hf", 0.954, 0.6582, 0.8777], ["N", 0.6454, 0.6219, 0.41], ["N", 0.1228, 0.9612, 0.0737], ["O", 0.2357, 0.1214, 0.9252], ["Si", 0.7582, 0.9335, 0.6464], ["Si", 0.1487, 0.8484, 0.1718], ["Si", 0.5822, 0.8227, 0.806], ["O", 0.8971, 0.2115, 0.4563], ["Hf", 0.4283, 0.8922, 0.6292], ["Hf", 0.2288, 0.1007, 0.7386], ["O", 0.0749, 0.7339, 0.5138], ["O", 0.2469, 0.2866, 0.7038], ["N", 0.809, 0.0724, 0.6366], ["O", 0.8311, 0.8775, 0.7602], ["O", 0.9433, 0.0542, 0.9156], ["Hf", 0.0059, 0.6671, 0.3527], ["O", 0.4301, 0.4472, 0.6488], ["O", 0.7136, 0.1734, 0.2702], ["Si", 0.7982, 0.4116, 0.9565], ["Hf", 0.6788, 0.0, 0.2105], ["O", 0.1836, 0.0699, 0.58], ["O", 0.4642, 0.4087, 0.9225], ["O", 0.2544, 0.7269, 0.8734], ["Hf", 0.9873, 0.0795, 0.0875], ["Hf", 0.3805, 0.3197, 0.3056], ["O", 0.3979, 0.0512, 0.7128], ["Hf", 0.0505, 0.229, 0.3814], ["O", 0.4436, 0.8148, 0.7868], ["N", 0.079, 0.2331, 0.047], ["Hf", 0.8028, 0.9405, 0.9271], ["O", 0.0534, 0.7477, 0.7555], ["O", 0.291, 0.7406, 0.4283], ["O", 0.9524, 0.1703, 0.2395], ["O", 0.2581, 0.3483, 0.9814], ["Si", 0.109, 0.4416, 0.252], ["Si", 0.1013, 0.3116, 0.6905], ["O", 0.8865, 0.3068, 0.9091], ["O", 0.1973, 0.3376, 0.3005], ["O", 0.6733, 0.2208, 0.4999], ["N", 0.1884, 0.9396, 0.8212], ["O", 0.5724, 0.2377, 0.7355], ["O", 0.9859, 0.3819, 0.2973], ["Si", 0.1852, 0.8004, 0.7757], ["O", 0.7696, 0.3659, 0.0891], ["Si", 0.2224, 0.2185, 0.032], ["Hf", 0.9058, 0.722, 0.6025], ["N", 0.6079, 0.9277, 0.6903], ["O", 0.4802, 0.8255, 0.3286], ["O", 0.2361, 0.5631, 0.566], ["O", 0.6331, 0.528, 0.6583], ["O", 0.4069, 0.3974, 0.1536], ["Si", 0.4231, 0.0674, 0.0598], ["O", 0.5065, 0.2114, 0.3375], ["Hf", 0.2911, 0.394, 0.557], ["Hf", 0.8749, 0.1696, 0.7873], ["O", 0.3265, 0.5653, 0.0189], ["Hf", 0.5476, 0.3979, 0.7753], ["N", 0.853, 0.6341, 0.2521], ["Hf", 0.8616, 0.7892, 0.1656], ["O", 0.4095, 0.446, 0.4229], ["N", 0.883, 0.6057, 0.4747], ["N", 0.824, 0.9768, 0.1071], ["O", 0.9036, 0.51, 0.9724], ["Si", 0.2204, 0.6503, 0.9861], ["O", 0.6327, 0.014, 0.3892], ["O", 0.1341, 0.5578, 0.3251], ["Si", 0.2188, 0.9766, 0.9611], ["O", 0.3272, 0.1661, 0.1198], ["O", 0.1071, 0.5807, 0.9341], ["O", 0.3484, 0.9535, 0.0164], ["N", 0.021, 0.8135, 0.2407], ["Si", 0.6245, 0.1562, 0.3861], ["O", 0.3172, 0.227, 0.469], ["N", 0.6981, 0.464, 0.8626], ["Hf", 0.5633, 0.0849, 0.8045], ["O", 0.503, 0.7423, 0.5517], ["O", 0.2547, 0.7873, 0.6474], ["Hf", 0.0531, 0.3975, 0.9627], ["O", 0.7579, 0.4289, 0.3459], ["O", 0.0701, 0.4096, 0.7841], ["N", 0.8525, 0.6189, 0.741], ["Si", 0.3483, 0.8583, 0.3635], ["O", 0.2588, 0.8814, 0.2555], ["O", 0.1031, 0.3348, 0.5484], ["Si", 0.3705, 0.4323, 0.0222], ["O", 0.1058, 0.4664, 0.1175]]}, "structure_after_r2scan": {"lattice_angstrom": [[11.514, -0.046, -0.292], [-0.046, 11.291, 0.088], [-0.292, 0.088, 11.565]], "sites_fractional": [["Si", 0.7179, 0.5783, 0.767], ["Si", 0.2626, 0.0866, 0.4637], ["Hf", 0.6341, 0.8035, 0.4162], ["O", 0.4803, 0.1239, 0.9458], ["O", 0.0555, 0.1803, 0.7344], ["Si", 0.2098, 0.7003, 0.539], ["O", 0.7308, 0.1015, 0.8589], ["Hf", 0.8241, 0.3136, 0.2435], ["N", 0.3547, 0.9696, 0.4646], ["O", 0.8429, 0.293, 0.6582], ["O", 0.8742, 0.7741, 0.9877], ["Si", 0.8077, 0.1987, 0.5572], ["O", 0.7168, 0.837, 0.2645], ["Si", 0.7776, 0.5682, 0.3701], ["N", 0.775, 0.8304, 0.5451], ["O", 0.1628, 0.1007, 0.3589], ["O", 0.5274, 0.0235, 0.1459], ["O", 0.649, 0.6949, 0.8114], ["O", 0.1838, 0.7342, 0.0893], ["Hf", 0.5238, 0.5708, 0.5213], ["O", 0.6244, 0.9017, 0.9164], ["Hf", 0.9529, 0.666, 0.8786], ["N", 0.644, 0.6198, 0.4098], ["N", 0.1221, 0.9612, 0.0707], ["O", 0.2324, 0.1228, 0.9214], ["Si", 0.7586, 0.9324, 0.6505], ["Si", 0.1457, 0.8455, 0.1686], ["Si", 0.5861, 0.8212, 0.8044], ["O", 0.8973, 0.2082, 0.4524], ["Hf", 0.4308, 0.8884, 0.6263], ["Hf", 0.2319, 0.098, 0.7356], ["O", 0.0736, 0.7371, 0.5115], ["O", 0.2485, 0.2866, 0.7043], ["N", 0.8133, 0.0717, 0.6362], ["O", 0.8306, 0.8792, 0.7693], ["O", 0.9415, 0.0581, 0.9217], ["Hf", 0.0039, 0.6668, 0.3535], ["O", 0.4263, 0.4536, 0.6502], ["O", 0.7081, 0.1778, 0.2706], ["Si", 0.8025, 0.4118, 0.9556], ["Hf", 0.684, 0.0032, 0.2105], ["O", 0.1842, 0.0689, 0.5767], ["O", 0.4636, 0.4145, 0.9297], ["O", 0.2574, 0.7264, 0.8747], ["Hf", 0.9906, 0.0818, 0.0912], ["Hf", 0.3784, 0.3214, 0.3101], ["O", 0.3974, 0.0455, 0.7113], ["Hf", 0.0504, 0.2296, 0.3845], ["O", 0.4483, 0.8064, 0.7817], ["N", 0.0841, 0.2315, 0.0471], ["Hf", 0.801, 0.9446, 0.9292], ["O", 0.0533, 0.7454, 0.7524], ["O", 0.2911, 0.7409, 0.4364], ["O", 0.9506, 0.1734, 0.2385], ["O", 0.2582, 0.3507, 0.9819], ["Si", 0.1079, 0.4442, 0.2514], ["Si", 0.1026, 0.3099, 0.6899], ["O", 0.8888, 0.3084, 0.9077], ["O", 0.1969, 0.3403, 0.3044], ["O", 0.6769, 0.2213, 0.4969], ["N", 0.1841, 0.9391, 0.8202], ["O", 0.5622, 0.2436, 0.7422], ["O", 0.9867, 0.3856, 0.2982], ["Si", 0.1852, 0.7992, 0.7748], ["O", 0.7762, 0.3638, 0.0856], ["Si", 0.225, 0.2169, 0.0292], ["Hf", 0.9077, 0.7174, 0.6012], ["N", 0.6093, 0.9284, 0.6903], ["O", 0.4758, 0.8247, 0.3321], ["O", 0.2277, 0.5618, 0.567], ["O", 0.6313, 0.5275, 0.6598], ["O", 0.4084, 0.3952, 0.1585], ["Si", 0.4242, 0.0635, 0.0573], ["O", 0.5018, 0.2079, 0.3402], ["Hf", 0.2894, 0.3948, 0.5571], ["Hf", 0.8792, 0.1708, 0.7847], ["O", 0.3271, 0.568, 0.027], ["Hf", 0.5398, 0.4042, 0.7827], ["N", 0.8475, 0.6341, 0.2545], ["Hf", 0.8572, 0.7887, 0.1643], ["O", 0.4066, 0.4483, 0.4255], ["N", 0.8837, 0.6033, 0.4748], ["N", 0.822, 0.9794, 0.1081], ["O", 0.9065, 0.5138, 0.9699], ["Si", 0.2208, 0.6511, 0.9866], ["O", 0.6363, 0.0117, 0.3882], ["O", 0.1329, 0.5631, 0.3222], ["Si", 0.2142, 0.9765, 0.96], ["O", 0.3327, 0.1622, 0.1149], ["O", 0.1071, 0.5815, 0.931], ["O", 0.3448, 0.9498, 0.0159], ["N", 0.0199, 0.8108, 0.2357], ["Si", 0.6241, 0.1554, 0.3844], ["O", 0.3169, 0.227, 0.4712], ["N", 0.6987, 0.4629, 0.8624], ["Hf", 0.5604, 0.0845, 0.8061], ["O", 0.5084, 0.7424, 0.5494], ["O", 0.2528, 0.7871, 0.6504], ["Hf", 0.0544, 0.3982, 0.9599], ["O", 0.7563, 0.4269, 0.3432], ["O", 0.0726, 0.4052, 0.7836], ["N", 0.8537, 0.6179, 0.7412], ["Si", 0.3466, 0.8571, 0.3657], ["O", 0.2557, 0.8771, 0.2561], ["O", 0.1021, 0.3336, 0.5479], ["Si", 0.3723, 0.4337, 0.0267], ["O", 0.1039, 0.4655, 0.1173]]}, "run_times": ["r²SCAN and HSE06 on the channel's crystal in our DFT code (8 atoms): 8 s on 16 vCPUs (Intel Xeon).", "melt, quench and vibrations of the glass with PET-MAD, 6 runs (107 atoms): 2,197 to 2,683 s each on 4 vCPUs (AMD EPYC).", "r²SCAN relaxation of the glass in our DFT code, 6 runs (107 atoms): 166 to 1,080 s each on 16 vCPUs (AMD EPYC, Intel Xeon).", "levels of the glass in our DFT code, once with HSE06 and twice with dielectric-dependent PBE0, 6 runs (107 atoms): 377 to 903 s each on 16 vCPUs (AMD EPYC, Intel Xeon).", "melt and quench of the insulator on the channel with PET-MAD, 10 runs (286 atoms): 690 to 2,000 s each on 16 vCPUs (AMD EPYC, Intel Xeon).", "r²SCAN relaxation of the stack in our DFT code, 10 runs (382 atoms): 276 to 646 s each on 16 vCPUs (AMD EPYC, Intel Xeon)."]}